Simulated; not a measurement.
{"formula": "SrPtGa", "space_group": "Pnma", "property": "Bader charges", "method": {"name": "r²SCAN, with Bader's analysis of the density", "program": "our DFT code", "known_error": "In our tests on over 100 crystals, our DFT code's and VASP's mean charges of an element differed by 0.01 e in the median, and by about 0.3 e at most, in perchlorates, where our DFT code's match a calculation with all the electrons."}, "notes": ["A Bader charge is not an oxidation state: in a salt it's usually smaller, and in an alloy it also counts how the atoms share the space.", "Our own script averages the atoms' charges, and gives any maximum of the density on a bond between two like atoms of a non-metal or metalloid to those atoms.", "Electrons between the atoms, as in an electride, count as an atom's unless the density has a maximum there.", "The values leave out spin–orbit coupling."], "caution": "The crystal's structure or ground state is in some doubt; see the notes after the results.", "structure": {"cell": {"a": 7.458, "b": 4.588, "c": 7.672}, "sites": [["Sr", "4c", 0.0112, 0.25, 0.1866], ["Pt", "4c", 0.3089, 0.25, 0.9], ["Ga", "4c", 0.1644, 0.25, 0.58]], "relaxed_in": "r²SCAN", "starting_structure": "a calculated one from the Alexandria database"}, "values": {"mean_charges_e": {"Sr": 1.35, "Pt": -1.51, "Ga": 0.17}, "mean_basin_volumes_Å3": {"Sr": 18.1, "Pt": 29.4, "Ga": 18.1}}, "ground_state": {"method": "r²SCAN", "program": "our DFT code", "energy_above_hull_meV_per_atom": 50, "magnetic_order": "none"}, "notes_on_the_results": {"notes": ["The remaining notes are on the crystal's structure and ground state.", "The crystal lies 50 meV per atom above another structure of this formula, one from Alexandria in space group P2_13."]}, "run_times": {"this_property": ["Our DFT code, r²SCAN single point with Bader charges (12 atoms, 350 k-points): 13 s on 16 vCPUs (Intel Xeon)."]}}